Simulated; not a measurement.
{"formula": "YMnC2", "space_group": "P6_3/mmc", "property": "optical response and colour of a metal", "method": {"name": "r²SCAN", "program": "dft", "known_error": "In our tests on 21 metals, its reflectance near 633 nm missed the measured one by 4 percentage points in the median, but by 19 to 28 in copper, TiN and AuAl₂, and in an earlier test by 38 in VN."}, "notes": ["The spectrum is that of independent particles, without local fields or spin–orbit coupling. The free electrons' damping isn't calculated, but taken as 0.1 eV. The transitions between bands are smeared by 0.1 eV, and their lifetimes, which would smooth peaks and dips, are left out.", "A reflectance is a flat surface's at normal incidence, and the colour is that of its mirror reflection in daylight. They and ε are means over polarisations. The film is free-standing and has that mean ε, and the sunlight is AM1.5G. The sphere is far smaller than the wavelength, and a value for a range is a mean over photon energy. The dip is the lowest clear local minimum from 390 to 750 nm, and its place is only rough.", "These are the figures of the magnetic order that is given, and can change much with that order. The plasma energy and colour can be far off if the moments are false. Its magnetic order, with its orbitals, has less symmetry than the structure, and so adds to any difference between polarisations. Domains, or warmth, would average that part out.", "The lowest plasmon is taken as the first energy at which ε₁ rises through zero with an ε₂ under 2, or under 5 if that zero is sharp. The strongest peak of energy loss can lie far higher. Over 8 eV ε₁ often grazes zero, so the plasmon can be many eV wide, and another zero could have counted. Its energy hasn't been tested against measurement.", "The remaining notes are on the crystal's structure and ground state.", "r²SCAN can give a metal moments that are too large, or that the real one lacks, and can choose the wrong order."], "caution": "The crystal's structure or ground state is in some doubt; see the notes after the results.", "structure": {"cell": {"a": 3.492, "c": 9.368}, "sites": [["Y", "2a", 0, 0, 0], ["Mn", "2c", "1/3", "2/3", 0.25], ["C", "4f", "1/3", "2/3", 0.6722]], "relaxed_in": "r²SCAN", "starting_structure": "a guess, made by putting other elements into a known structure and scaling its cell"}, "values": {"unscreened_plasma_energy_of_free_electrons_eV": 3.12, "least_unscreened_plasma_energy_over_polarisations_eV": 2.25, "polarisation_of_plasmon_and_onset": "across c", "lowest_plasmon_eV": 15.38, "interband_onset_eV": null, "reflectance_percent": {"450 nm": 35, "550 nm": 30, "633 nm": 32, "650 nm": 33}, "permittivity_at_633_nm": {"ε1": 5.4, "ε2": 7.2}, "dip_in_reflectance": {"wavelength_nm": 540, "reflectance_percent": 30}, "interband_ε2": {"0.5 eV": 51, "0.75 eV": 14, "1 eV": 9.4, "1.25 eV": 10, "1.5 eV": 7.0, "2 eV": 7.0, "3 eV": 8.2, "5 eV": 6.9}, "colour_CIELAB": {"L*": 63, "a*": 2, "b*": -5, "C*": 5}, "sunlight_absorbed_by_an_opaque_piece_percent": 60, "daylight_through_a_10_nm_film_percent": 48, "width_of_hyperbolic_range_eV": 0.0, "absorption_of_a_small_sphere_in_water_um2_per_um3": {"400 to 700 nm": 14, "700 to 1350 nm": 11}, "mean_interband_ε2_from_800_to_2500_nm": 14}, "ground_state": {"method": "r²SCAN", "program": "dft", "energy_above_hull_meV_per_atom": 38, "magnetic_order": "antiferromagnetic"}, "notes_on_the_results": {"notes": ["The free electrons' plasma energy is 3.12 eV (3.5 across c and 2.3 along c). The plasmon is given for light polarised across c, where the crystal conducts best. That polarisation's ε₁ first rises through zero at 0.95 eV, but with an ε₂ of 10 that is too damped to count as a plasmon. The lowest zero that is sharp, or has little loss, is the plasmon at 15.38 eV.", "Up to 8 eV, the mean ε₂ of the transitions between bands has a local peak of 9.9 at 2.7 eV. For light polarised across c, the ε₂ of the transitions between bands is already over 1 at 0.3 eV, the lowest energy that is looked at, so no onset is given. A clear window, in which it stays under 1 just above the plasmon, is looked for only where the plasmon lies under 5 eV.", "Between 0.5 and 5 eV, a small sphere of it in water absorbs with its most prominent peak at 1.34 eV, where its cross-section for each volume is 16 μm² per μm³ and ε is −1.9 + 6.1i for the polarisation that absorbs most. By 5 eV that cross-section has risen further, to 43. The sphere's plasmon needs ε₁ near −3.5 and a small ε₂.", "From 6.89 eV to 8 eV, the highest that is looked at, ε₁ is negative for one polarisation and positive for another, and that is the widest of several such stretches. But to count as hyperbolic it has to be larger in size than ε₂ in both, and no such range is 0.05 eV wide. Within that stretch it comes nearest at 7.68 eV, where ε is −0.64 + 5.0i across c and 2.1 + 8.1i along c.", "The remaining notes are on the crystal's structure and ground state.", "The crystal lies 38 meV per atom above another structure of this formula, one built by analogy with a form of YNiC₂, in space group Amm2."]}, "run_times": {"this_property": ["r²SCAN single point with independent-particle optics (16 atoms, 588 k-points, 173 bands, k·p interpolation between the k-points, spin-polarised): 2.3 min on 16 vCPUs (Intel Xeon)."]}}